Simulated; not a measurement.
{"formula": "Tl2MnNpTe4", "space_group": "P2/m", "property": "electric field gradients and quadrupole couplings", "method": {"name": "r²SCAN+rVV10", "program": "dft", "known_error": "In our tests on 74 crystals, none a known magnet or with a U, 83 quadrupole couplings lay typically 10% from the measured ones, but small ones can be far off, and in four salts with nearly degenerate d orbitals Fe's Mössbauer splittings were mostly 1.6 to 3 times too large."}, "notes": ["The gradients are for atoms at rest. Vzz is the tensor's principal value of largest size. A coupling is the size of eQVzz/h, for the isotope's tabulated quadrupole moment Q (Stone, IAEA, INDC(NDS)-0833, 2021). A site's number counts its element's sites in the structure's order.", "Spin–orbit coupling is left out, which can move the gradients at and beside Tl, Np and Te. In our tests it moved some heavy elements' by next to nothing, and Bi's in Bi₂Se₃ by over half.", "We haven't compared a gradient at Tl1 and Tl2 with measurement, so the known error doesn't cover it.", "The gradients are those of the magnetic state, whose order, uneven filling of the orbitals or slight distortion can give a site a gradient or an asymmetry that the structure's symmetry forbids. Where it makes a site's atoms differ, the largest is given. An NQR line leaves out the hyperfine field of that order, which would split it.", "The remaining notes are on the crystal's structure and ground state.", "A partly filled 5f shell has several states in r²SCAN, and a calculation can end in one that is up to 0.1 eV per atom above the lowest, with another gap and another ranking of the magnetic orders. In our tests, r²SCAN's volumes for metals with moments on uranium, plutonium or americium ran from 6% too small to 15% too large.", "The ground state's moments on neptunium are the spins alone, without the orbital moments that spin–orbit coupling brings. The real moments on neptunium, and their order, may be quite different, and in many such metals they vanish.", "DFT can miss strong correlation in the 5f bands of neptunium, so the real states at the Fermi level may be quite different.", "r²SCAN+rVV10 can give a metal moments that are too large, or that the real one lacks, and can choose the wrong order."], "caution": "Some of these results are doubtful; see the notes after them.", "values": {"sites": {"Tl1": {"Vzz_1e21_V_per_m2": -5.61, "asymmetry": 0.3}, "Tl2": {"Vzz_1e21_V_per_m2": -3.72, "asymmetry": 0.59}, "Mn": {"Vzz_1e21_V_per_m2": 0.97, "asymmetry": 0.56, "Vzz_axis": "towards a neighbouring Te", "isotope": "55Mn", "quadrupole_coupling_size_MHz": 7.74, "highest_NQR_line_MHz": 2.2}, "Np": {"Vzz_1e21_V_per_m2": null}, "Te1": {"Vzz_1e21_V_per_m2": -8.2, "asymmetry": 0.29}, "Te2": {"Vzz_1e21_V_per_m2": 10.1, "asymmetry": 0.48}}}, "structure": {"cell": {"a": 7.396, "b": 4.347, "c": 8.438, "beta": 107.21}, "sites": [["Tl", "1a", 0, 0, 0], ["Tl", "1e", 0.5, 0.5, 0], ["Mn", "1f", 0, 0.5, 0.5], ["Np", "1g", 0.5, 0, 0.5], ["Te", "2m", 0.2246, 0, 0.7028], ["Te", "2n", 0.2533, 0.5, 0.2854]], "relaxed_in": "r²SCAN+rVV10", "starting_structure": "a calculated one from the Alexandria database"}, "ground_state": {"method": "r²SCAN+rVV10", "program": "dft", "energy_above_hull_meV_per_atom": 51, "magnetic_order": "ferromagnetic"}, "notes_on_the_results": {"notes": ["In 10²¹ V/m², Vzz comes out as +0.91 (asymmetry 0.55) at Np. That isn't given as a value, since the f shell may be partly filled, and this calculation can't be relied on for which of its orbitals are filled.", "By Löwdin's projections, Mn's d orbitals hold 5.36 electrons, and dxy + dx²−y² − (dxz + dyz)/2 − dz² is +0.01, with z along the axis of Vzz. These counts move charge from anions to cations, so they compare only between sites with like neighbours, and to about 0.03 electron. A positive imbalance makes Vzz more positive, but uneven p orbitals, which aren't counted, often outweigh it.", "At Tl1, Tl2, Te1 and Te2, a coarser mesh of k-points may change the gradient by up to a quarter, or by 0.04 × 10²¹ V/m² where it is small.", "The remaining notes are on the crystal's structure and ground state.", "The gap depends on the magnetic order: on the k-points of the final runs in r²SCAN+rVV10, an order with opposed spins at +6.5 meV per Mn or Np atom has a gap of about 0.3 eV, where the given order has none.", "The ground state's bands, in r²SCAN+rVV10, touch or overlap only slightly, and that functional can close a real gap.", "Spin–orbit coupling takes the ground state's density of states at the Fermi level from 0.15 to 0.20 per eV per atom."]}, "run_times": {"this_property": ["r²SCAN+rVV10 single point with electric field gradients, with its SCF unconverged, 4 runs (8 atoms, spin-polarised): from 12 min (756 k-points) to 31 min (1,560 k-points) on 16 vCPUs (Intel Xeon), summing to 82 min.", "r²SCAN+rVV10 single point with electric field gradients, 2 runs (8 atoms, spin-polarised): 11 min (756 k-points) and 18 min (1,560 k-points) on 32 vCPUs (Intel Xeon).", "r²SCAN+rVV10 single point (8 atoms, 336 k-points, spin-polarised): 8.0 min on 16 vCPUs (Intel Xeon).", "Together these used 39 vCPU-hours."]}}